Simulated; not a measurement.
{"formula": "Nb14WIn", "space_group": "P4/mmm", "property": "orbital make-up of the electronic states", "method": {"name": "r²SCAN, with Löwdin's projections of the states", "program": "our DFT code", "known_error": "In our tests on 61 crystals, our DFT code and VASP agreed within 0.05 eV on a centre and 1 point on a share nine times in ten, but another choice of orbitals often changes a share by 10 to 60% of itself, and typically moves a centre by 0.1 eV, or by 0.3 for an early metal's d and 0.7 for a metal's p."}, "notes": ["Our DFT code projects the states on free atoms' orbitals, made orthogonal by Löwdin's method, and our own script averages over energy, so counts and shares are approximate.", "A shell's centre is the mean energy of the middle 80% of its filled states, over all its element's atoms, and its marks are the means around their 10% and 90% points. Its count includes its share of the bonds, so a formally empty shell has one too.", "Energies are from the Fermi level, and states are counted down to −17 eV. A shell may have gaps between its marks, so its centre is a mean and needn't be a level. Weight in a distant band can pull a mark far out, and the centre too.", "Densities of states are of both spins, and are converged to about 5%, except beside narrow peaks and in dips. Those at the Fermi level are averaged over about 0.1 eV, so beside a steep edge they take in its tail.", "The rest of the states lies in shells that aren't named, such as most elements' outer s, or in no orbital, as between the atoms. Most metals' empty p shells aren't projected on, so their neighbours' counts and shares take in part of that weight.", "These states are calculated without spin–orbit coupling, which would split In 5p and W 5d."], "structure": {"cell": {"a": 6.614, "c": 6.613}, "sites": [["Nb", "1a", 0, 0, 0], ["Nb", "1c", 0.5, 0.5, 0], ["Nb", "2e", 0, 0.5, 0.5], ["Nb", "2f", 0, 0.5, 0], ["Nb", "8r", 0.2418, 0.2418, 0.2474], ["W", "1b", 0, 0, 0.5], ["In", "1d", 0.5, 0.5, 0.5]], "relaxed_in": "r²SCAN", "starting_structure": "a calculated one from the Alexandria database"}, "values": {"filled_shells": {"Nb 4d": {"electrons_per_atom": 4.2, "centre_eV": -1.79, "lower_mark_eV": -3.5, "upper_mark_eV": -0.4}, "W 5d": {"electrons_per_atom": 4.9, "centre_eV": -2.07, "lower_mark_eV": -3.5, "upper_mark_eV": -0.6}, "In 5s": {"electrons_per_atom": 1.0, "centre_eV": -6.75, "lower_mark_eV": -7.3, "upper_mark_eV": -3.8}, "In 5p": {"electrons_per_atom": 2.3, "centre_eV": -2.75, "lower_mark_eV": -4.4, "upper_mark_eV": -0.8}}, "states_at_the_fermi_level_per_eV_per_atom": 1.12, "mean_states_per_eV_per_atom_in_ranges_from_the_fermi_level": {"−1.5 to 0 eV": 1.26, "−0.3 to 0 eV": 1.07, "0 to 0.3 eV": 1.0, "0 to 1.5 eV": 0.68}, "shares_at_the_fermi_level_percent": {"Nb 4d": 81, "W 5d": 4, "In 5p": 2, "the rest": 13}, "states_at_the_fermi_level_per_eV_per_atom_of_its_element": {"Nb 4d": 1.05, "W 5d": 0.65, "In 5s": 0.076, "In 5p": 0.36}}, "ground_state": {"method": "r²SCAN", "program": "our DFT code", "energy_above_hull_meV_per_atom": 17, "magnetic_order": "none"}, "notes_on_the_results": {"notes": ["Within 1.5 eV of the Fermi level the density of states, per eV and atom and averaged over about 0.1 eV, is highest (1.60) at −1.45 eV. It stays above half of that from −2.23 to +0.38 eV, which reaches beyond those 1.5 eV. Within 1.5 eV of the Fermi level it is lowest (0.45) at +1.30 eV."]}, "run_times": {"this_property": ["Our DFT code, r²SCAN single point with density of states (16 atoms, 6×6×6 k-mesh, 10×10×10 k-mesh for the density of states): 22 s on 16 vCPUs (AMD EPYC)."]}}